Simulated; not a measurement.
{"formula": "Y5Ni2Sn", "space_group": "I4/mcm", "property": "a calculation that gave no result", "of": {"calculation": "the spins' linear response", "settings": {"transition": "Curie", "functional": "r2SCAN"}}, "method": {"name": "the spins' linear response, for the crystal as relaxed in r²SCAN", "program": "dft"}, "caution": "The crystal's structure or ground state is in some doubt; see the notes after the results.", "structure": {"cell": {"a": 7.684, "c": 13.367}, "sites": [["Y", "4c", 0, 0, 0], ["Y", "16l", 0.1594, 0.6594, 0.1357], ["Ni", "8h", 0.3725, 0.8725, 0], ["Sn", "4a", 0, 0, 0.25]], "relaxed_in": "r²SCAN", "starting_structure": "a calculated one from the Alexandria database"}, "ground_state": {"method": "r²SCAN", "program": "dft", "energy_above_hull_meV_per_atom": 34, "magnetic_order": "ferromagnetic"}, "notes_on_the_results": {"notes": ["The calculation in r²SCAN gave no ordering temperature. The response couldn't be completed, as happens where a moment dies on the finer mesh or the state is unstable, so there are no values.", "The remaining notes are on the crystal's structure and ground state.", "DFT often gives a metal weak moments that the real one lacks, so this one's may not be real."]}, "run_times": {"this_calculation": ["r²SCAN single point (16 atoms, 36 k-points, spin-polarised, light settings): 34 s on 4 vCPUs (Intel Xeon).", "r²SCAN single point with exchange couplings, stopped by an error (16 atoms, 245 k-points, spin-polarised): 2.4 min on 16 vCPUs (Intel Xeon).", "Together these used 40 vCPU-minutes."]}}